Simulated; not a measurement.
{"material": "amorphous W₅₁Hf₃₉Ni₁₀", "nominal_atomic_percent": {"Hf": 39.0, "Ni": 10.0, "W": 51.0}, "how_its_cells_were_made": "The learned potential PET-MAD-S 1.6 cooled 6 melts of about 100 atoms (starting temperature 2700 to 3200 K) at 21 to 25 K/ps, with its pressure corrected to DFT's, to 45% of their starting temperature, and then to 300 K in a few ps. VASP, in r²SCAN at one k-point, without spin, then relaxed each glass's atoms and volume at 0 K. So fast a quench leaves more disorder than a real glass has, and the composition may really crystallise or unmix.", "cell": "Number 1 of 6. One cell's values scatter about the glass's.", "atoms_in_the_cell": {"Hf": 39, "Ni": 10, "W": 51}, "structure": {"method": "A learned potential's quench, relaxed in r²SCAN by VASP.", "cubic_cell_side_angstrom": 12.143, "positions_angstrom": {"Hf": [[9.51, 1.19, 3.39], [8.28, 3.87, 7.76], [10.46, 9.43, 8.28], [5.84, 3.65, 9.44], [1.99, 3.2, 3.22], [0.61, 5.91, 2.36], [11.55, 2.23, 11.12], [6.81, 6.6, 4.01], [1.0, 9.17, 1.37], [4.46, 1.41, 2.18], [8.59, 11.55, 7.66], [8.82, 4.1, 11.34], [5.79, 4.03, 0.25], [3.34, 11.38, 0.13], [7.51, 8.36, 1.43], [11.83, 5.2, 10.22], [5.98, 4.51, 6.31], [9.33, 0.61, 0.49], [3.97, 8.16, 1.4], [10.36, 6.74, 0.54], [5.5, 4.13, 3.2], [2.48, 4.02, 10.4], [2.55, 8.14, 4.12], [1.91, 0.77, 9.83], [3.7, 12.12, 7.61], [5.86, 9.44, 3.98], [0.66, 6.04, 5.2], [10.48, 10.82, 5.17], [3.46, 2.87, 7.77], [10.83, 4.75, 6.85], [10.1, 1.73, 6.32], [1.41, 9.96, 8.76], [6.42, 1.48, 7.05], [4.42, 6.46, 11.06], [4.39, 8.81, 8.9], [5.3, 7.58, 6.35], [9.47, 6.57, 9.18], [0.12, 11.45, 11.8], [8.56, 1.45, 9.65]], "Ni": [[10.28, 3.28, 9.07], [11.31, 11.34, 2.4], [5.44, 10.34, 1.38], [8.95, 10.65, 2.7], [5.72, 0.9, 9.33], [4.29, 11.17, 10.01], [7.82, 10.62, 0.3], [0.46, 4.18, 0.43], [7.0, 2.21, 11.32], [5.62, 6.29, 1.51]], "W": [[6.88, 1.99, 4.4], [4.06, 5.7, 8.28], [5.8, 9.08, 11.34], [3.57, 10.66, 3.01], [5.1, 12.05, 4.85], [6.93, 10.9, 9.94], [11.77, 8.35, 10.74], [2.05, 2.02, 0.39], [11.62, 8.39, 3.54], [2.0, 7.02, 9.62], [2.62, 0.54, 4.77], [1.52, 6.59, 12.08], [1.49, 5.0, 7.78], [6.1, 0.17, 12.02], [2.49, 7.54, 7.0], [0.53, 9.1, 6.11], [3.12, 4.66, 0.95], [10.17, 3.79, 1.73], [10.28, 9.66, 0.76], [4.22, 1.78, 11.08], [2.61, 9.02, 11.13], [7.38, 6.59, 11.41], [9.77, 11.08, 10.4], [0.39, 2.66, 8.36], [3.41, 5.86, 3.12], [11.81, 1.8, 1.74], [8.0, 9.08, 6.06], [7.71, 11.65, 5.05], [0.04, 1.02, 4.31], [3.28, 10.0, 6.06], [7.52, 2.54, 1.87], [12.07, 7.23, 8.0], [8.04, 5.28, 1.82], [3.34, 5.11, 5.63], [8.99, 8.43, 3.7], [8.18, 6.42, 6.5], [1.15, 2.96, 5.91], [8.77, 8.75, 10.92], [6.55, 6.28, 8.9], [10.4, 7.68, 5.96], [0.73, 12.03, 6.78], [11.28, 3.58, 4.14], [8.49, 4.02, 4.44], [10.11, 5.97, 3.79], [1.63, 0.15, 2.17], [5.91, 10.53, 6.94], [7.38, 8.72, 8.55], [6.96, 11.98, 2.49], [1.05, 10.61, 4.1], [4.18, 2.55, 5.1], [11.29, 0.37, 8.82]]}}, "density": {"method": "The volume that VASP's r²SCAN gave after the learned potential's quench.", "known_error": "Against 31 measured amorphous metals it was 3% high on average, and its root-mean-square error in a change was 9%.", "g_per_cm3": 15.7}, "resistivity": {"method": "Calculated by the Kubo–Greenwood formula, in r²SCAN without spin, by our plane-wave PAW DFT code, at 500 eV on a shifted 3×3×3 mesh. The formula's delta function is broadened to a half-width of 0.1 eV at 1/e of its height. The conductivity is averaged over the axes. The structure is VASP's relaxed one, with no thermal motion, so the temperature enters only by the Fermi function. Spin–orbit coupling, localisation beyond the cell, and a real sample's impurities, voids and surfaces are left out.", "known_error": "It narrowly missed our bar on 93 measured amorphous metals with under 40% of Mn, Fe and Co. It was about 10% low on average, and the root-mean-square error of the logarithm was 26% (32% among films), against 53% for one constant. By a split made afterwards, the 71 that are based on transition metals give 21% against 28%, with 83% of clearly different pairs in the right order, where our bar is 85%. All ten that measure over 300 µΩ cm came out at 0.4 to 0.7 of that. Only one of the 93 held nitrogen, and none was a boride or phosphide of an early transition metal.", "cautions": ["Some of these results are doubtful; see the notes after them."], "at_300_k_microohm_cm": 155.0, "at_other_broadenings_microohm_cm": {"0.05 eV": 156.0, "0.2 eV": 160.0, "0.4 eV": 158.0}, "notes_on_the_results": {"cautions": ["In this cell, the program found no broadening at which the conductivity is level at 300 K.", "Among the checked alloys that were calculated at 100 to 200 µΩ cm, one constant did as well as this method (22%), so a small difference from another such alloy may not be real."]}}, "density_of_states": {"method": "Our sums over the same levels, in r²SCAN without spin, by our plane-wave PAW DFT code, each broadened by exp(−x²/s²) with s = 0.15 eV, and counting both spins.", "known_error": "It wasn't checked against measurements. A measured Sommerfeld coefficient is larger than the bare one, by the electrons' coupling to vibrations and spins.", "at_the_fermi_level_per_ev_and_atom": 0.8}, "run_times": ["r²SCAN ground state and Kubo–Greenwood sums in our DFT code (100 atoms): 548 s on 16 vCPUs (AMD EPYC)."]}